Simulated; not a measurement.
{"formula": "Al2O3", "space_group": "P2_1/c", "property": "relaxed structure and formation energy", "method": {"name": "r²SCAN", "program": "dft", "known_error": "On oxides and halides in our tests, it missed measured formation enthalpies by 0.07 eV per atom and volumes by 1% on average. Its competing phases and elements may have used any of our builds. Put on one zero, their energies agreed within 0.13 meV per atom in nine of ten, but about one magnetic run in fifty ended in another state."}, "notes": ["A learned potential took the relaxation's first steps, and DFT finished it. No distortion of lower symmetry was looked for, except any that an order of spins or orbitals brings, so the crystal may be unstable against one.", "The hull is built from a list of measured and predicted phases of these elements, in the same method. Most of those were relaxed by a learned potential and then loosely by DFT, which in a few left the potential's cell as it was.", "A label such as Al1 counts that element's sites, in the structure's order.", "The formation energy is relative to fcc Al and O₂ molecules.", "The gap in r²SCAN is typically 20 to 30% too narrow, by our tests."], "values": {"formation_energy_eV_per_atom": -3.199, "energy_above_hull_meV_per_atom": 109, "cohesive_energy_eV_per_atom": 6.34, "band_gap_eV": 5.33, "gap_is_direct": true, "least_direct_gap_eV": 5.33, "density_g_per_cm3": 3.22, "volume_Å3_per_atom": 10.53, "magnetic_order": "none", "dimensions_of_bonding": 3, "is_polar": false, "nearest_neighbours_Å": {"Al–O": 1.75}, "neighbours": {"Al1": "4 O (2 at 1.75 and 2 at 1.77 Å) [AlO₄, with angles of 90 to 126°]", "Al2": "5 O at 1.80 to 2.00 Å [distorted AlO₅ trigonal bipyramid]", "O1": "3 Al (1 at 1.75, 1 at 1.77 and 1 at 1.84 Å)", "O2": "3 Al (1 at 1.77, 1 at 1.80 and 1 at 2.00 Å)", "O3": "3 Al (1 at 1.75, 1 at 1.82 and 1 at 1.88 Å)"}, "shortest_distances_of_other_pairs_Å": {"Al–Al": 2.7}, "lowest_mixture_of_other_formulas": [{"formula": "Al5O8", "space_group": "P6_3mc", "share_of_atoms": 0.975, "formation_energy_eV_per_atom": -3.071, "structure_is_from": "the Materials Project"}, {"formula": "Al", "share_of_atoms": 0.025}], "energy_above_that_mixture_meV_per_atom": -204}, "measured": ["Measured on Al2O3 (phase not stated): band gap 9.0 eV.", "Measured on Al2O3 (R-3c): band gap 8.8 eV.", "Measured on Al2O3 (phase not stated): band gap 8.7 eV (approximate value).", "Measured on Al2O3 (α, R-3c): band gap 8.8 eV (300 K).", "Measured on Al2O3 (phase not stated): band gap 8.86 eV (perpendicular).", "Measured on Al2O3 (α (corundum), R-3c): band gap 9.0 eV (approximate value).", "Measured on Al2O3 (rhombohedral, R-3c): cohesive energy 6.38 eV per atom (atomization enthalpy at 298 K, thermochemical cycle).", "Measured on Al2O3 (phase not stated): cohesive energy 3076 kJ/mol (298 K, standard enthalpy of atomisation).", "Measured on Al2O3 (phase not stated): cohesive energy 3077 kJ/mol (298 K, atomisation enthalpy at 25 C, from thermochemical cycle).", "Measured on Al2O3 (sapphire, R-3c): density 3.98 g/cm³ (293 K).", "Measured on Al2O3 (hexagonal, R-3c): density 3970 kg/m³, or 3.97 g/cm³.", "Measured on Al2O3 (hexagonal close-packed oxygen (corundum), R-3c): density 3.96 g/cm³.", "Measured on Al2O3 (α, R-3c): formation enthalpy -1669.8 kJ/mol (298 K).", "Measured on Al2O3 (phase not stated): formation enthalpy -1669.8 kJ/mol (298 K).", "Measured on Al2O3 (rhombohedral, R-3c): formation enthalpy -1675.7 kJ/mol, or -3.4735 eV/atom (298 K).", "Measured on Al2O3 (R-3c): volume 8.47 Å³/atom (diffraction)."], "structure": {"cell": {"a": 5.343, "b": 8.266, "c": 5.421, "beta": 118.4}, "sites": [["Al", "4e", 0.0345, 0.156, 0.2396], ["Al", "4e", 0.4482, 0.0429, 0.7323], ["O", "4e", 0.1796, 0.2048, 0.5999], ["O", "4e", 0.25, 0.5196, 0.8281], ["O", "4e", 0.3256, 0.6094, 0.3939]], "relaxed_in": "r²SCAN", "before_relaxation": {"source": "a calculated one from the Alexandria database", "space_group": "P2_1/c", "cell": {"a": 5.382, "b": 8.398, "c": 5.473, "beta": 118.2}, "sites": [["Al", "4e", 0.0352, 0.1559, 0.2401], ["Al", "4e", 0.4473, 0.0429, 0.7323], ["O", "4e", 0.1781, 0.2042, 0.6], ["O", "4e", 0.2511, 0.5179, 0.8286], ["O", "4e", 0.325, 0.6084, 0.3946]]}}, "notes_on_the_results": {"notes": ["Through its 4 O, Al1 shares an edge with 1 Al, and corners with 6 Al (Al–O–Al 122 to 137°). Through its 5 O, Al2 shares edges with 3 Al, and corners with 4 Al (Al–O–Al 122 to 137°).", "The crystal lies 109 meV per atom above another structure of this formula, a measured one (COD 2300448) in space group R-3c. That structure has a formation energy of −3.308 eV per atom and 8.5 Å³ per atom, and is listed with 10 atoms in its primitive cell. On its own mesh of k-points, that structure's gap is 7.1 eV in r²SCAN.", "No moments survive from a start with parallel spins.", "The band gap is direct, at Γ."]}, "run_times": {"relaxation_and_ground_state": ["The learned potential PET-MAD, first guess at the structure, which DFT may not use (20 atoms): 16 s on 4 vCPUs (Intel Xeon).", "r²SCAN single point (20 atoms, 48 k-points, spin-polarised): 16 s on 4 vCPUs (Intel Xeon).", "r²SCAN single point (20 atoms, 180 k-points): 11 s on 16 vCPUs (Intel Xeon).", "r²SCAN relaxation (20 atoms, 48 k-points, 5 steps): 8 s on 16 vCPUs (AMD EPYC).", "r²SCAN single point with band energies (20 atoms, 48 k-points, bands at 120 k-points): 15 s on 16 vCPUs (Intel Xeon).", "r²SCAN single point with band energies (20 atoms, 48 k-points, bands at 5 k-points): 7 s on 4 vCPUs (AMD EPYC).", "Together these used 12 vCPU-minutes."]}}